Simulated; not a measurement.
{"property": "formation energy and charge levels of a defect in a 2D semiconductor or insulator", "host": "monolayer InSe (GaSe type)", "formula": "InSe", "defect": "an interstitial of Mo inside the layer", "symbol": "Mo_i", "series": ["Interstitials in monolayer InSe, with what is put in changing", "Monolayers with Mo as an interstitial, with the host changing"], "method": "Plane-wave PAW DFT in our DFT code, on a free-standing monolayer that repeats only in its plane, with no symmetry and no vibrations. r²SCAN+rVV10 made 131 rough relaxations in a cell of 36 sites at one k-point, from different sites, remade bonds, random moves and net spins, and from the lowest neutral shapes among 120 relaxations in a learned potential. The search had no starts from the learned potential PET-MAD. In 3,051 other cases its starts gave a neutral form over 0.1 eV (4% of a typical gap) below the other first starts' in 1.0%, and such a form of another defect in 2.4%. That test covered only neutral states. r²SCAN+rVV10 relaxed the lowest few at each charge in the main cell of 144 sites at Γ, and HSE06, which has no dispersion here, relaxed the lowest few of those, and each charge's shape at the next. r²SCAN+rVV10 also tried HSE06's lowest. rev-vdW-DF2 relaxed only r²SCAN+rVV10's lowest, or failing that HSE06's. Each of these three functionals has its own lattice, which is held. Forces were brought under 0.025 eV/Å. The charges from −2 to +2 were tried. The screened hybrid is a single point on HSE06's structure. It is r²SCAN with a share of exact exchange that follows the sheet's calculated screening, from 14% at short range to 100% at long range. Spin–orbit coupling is only in the values that name it, which are single points with any moment along the normal. Each listed charge's lowest state in the main cell was tested by our DFT code's search for lower electronic states. A charged cell is corrected to a lone defect by our own form of the dielectric-slab correction (after Komsa and others, Phys. Rev. X 4, 031044), with r²SCAN+rVV10's static polarisabilities and the far atoms' potentials.", "lab_check_and_known_error": "This kind missed its lab check for levels, sites and ionisation energies, and passed it for the type of doping. The levels were measured by tunnelling in Mo and W dichalcogenides on substrates, while these sheets are free, and are themselves uncertain by 0.1 to 0.35 eV. With spin–orbit shifts added, HSE06's one-electron levels missed 21 measured depths by 0.30 eV on average (14% of the gap, against a mark of 10%), mostly by being shallower, and ordered 87% of clearly different pairs rightly. Its charge transition levels missed 12 by 0.29 eV (15%), the screened hybrid's by 0.27 (14%), and both ordered only 55% rightly. HSE06 had the measured type of doping in 24 of 26 cases, and the site, shape or spin in 10 of 14, some of them measured on thicker crystals, and two hosts' ionisation energies missed by 3% on average. Before doubtful measurements were set aside those were 25 of 29, 10 of 15 and, for three hosts, 6%. No formation energy was checked against a measurement. In r²SCAN+rVV10, and mostly in Mo and W dichalcogenides, a cell about twice as large moved formation energies and levels by 0.02 eV on average (under 1% of the mean energy or gap), though a shallow carrier's can move by 0.2. In that functional VASP repeated 49 formation energies to 0.02 eV on average (0.7% of their mean size), and 99 levels to under 0.01 eV (0.3% of the gap). In 59 cases from across this kind, a search with three times the starts found an HSE06 state that was over 0.1 eV lower (4% of a typical gap) at 10 of 195 charges, by up to 0.85 eV, though at none in a Mo or W dichalcogenide.", "definitions": "A defect counts as named while its guests stay near their sites and no other atom leaves its own by most of a bond. Other defects of the same atoms, such as swaps, weren't searched in full. Charge transition levels are thermodynamic, between the lowest shapes and spins found at each charge, and include the weakly screened energy of charging a sheet in vacuum. Of the band gaps, only the screened hybrid's and G₀W₀'s have that energy too, so a level just beyond another method's edge (a negative depth) can be inside a free sheet's gap. The screened hybrid's depths can be a few tenths of an eV too large, as its gap is mostly wider than G₀W₀'s and lacks spin–orbit coupling. A substrate or a dielectric would narrow the gap, and make donors and acceptors shallower. A carrier spreads over the cell if its mean weight on the outer half of the atoms is over 60% of that on all. A charge that is only such a carrier isn't counted, and a method that doesn't hold a charge has no value for its levels. A defect that is positive at mid-gap acts as a donor, and one that is negative as an acceptor, while a neutral one may still be a deep trap. There two charges are given where a level lies within 0.1 eV, and a neutral defect's spread carrier counts as given up. The screening length is 2π times the in-plane polarisability. One-electron levels are Kohn–Sham eigenvalues above that method's valence band, aligned by the far atoms with no charge correction. They're among the ten bands on either side of the last filled one, less those that spread over the cell. Without spin or spin–orbit coupling each holds two electrons. HSE06's solid reservoirs have r²SCAN+rVV10's cells, which are scaled to its own minimum unless they hold layers, chains or molecules. In a limit that is rich in one of the host's elements, the monolayer sets the other's, and no further compound is considered. A method in which the monolayer is unstable against its elements has no such limits. Heights count from the bent sheet, and nearest atoms are in Å from the defect's middle, with z along the normal. Moments are Hirshfeld's. A small v is a vacancy.", "notes": ["In HSE06 the level to the charge -2 lies well inside the conduction band, and isn't listed.", "In HSE06 the charge +2 is stable over less than 0.15 eV, which is within the method's error."], "host_values": {"lattice_constants_Å": {"HSE06": [4.039], "r²SCAN+rVV10": [4.007], "rev-vdW-DF2": [4.049]}, "bonds_in_HSE06_Å": {"In–Se": [2.65], "In–In": [2.8]}, "band_gap_eV": {"HSE06": 2.27, "screened hybrid": 3.18, "r²SCAN+rVV10": 2.07, "rev-vdW-DF2": 1.46, "r²SCAN+rVV10 with spin–orbit coupling": 2.05, "G₀W₀ from r²SCAN, on HSE06's structure": 3.02}, "valence_band_from_the_vacuum_eV": {"HSE06": -6.43, "screened hybrid": -6.95, "r²SCAN+rVV10": -6.27, "rev-vdW-DF2": -6.16, "r²SCAN+rVV10 with spin–orbit coupling": -6.24}, "static_screening_length_in_r²SCAN+rVV10_Å": 40.1, "carriers_trapped_by_the_perfect_sheet": {"about": "In the same cells and methods, the sheet with no defect was searched for a pair of holes or of electrons that traps itself, from joined atoms and broken bonds, and in HSE06 for a single carrier, from a few distortions. A positive depth means that they are lower trapped than in the band, and a negative one that the state is metastable. No barrier to trapping was calculated, and none of this was checked against a measurement.", "states": [{"carriers": "a hole", "structure_in_HSE06": "No bond is made or broken. The largest moment is 0.09 μB, on Se.", "transition": "(+1/0)", "above_the_valence_band_eV": {"HSE06": -0.24, "screened hybrid": 0.2}}, {"carriers": "two holes", "structure_in_HSE06": "One In lies 1.09 Å outwards from a site of In, with 3 Se at 2.52 Å. One In lies 1.09 Å outwards from a site of In, with 3 Se at 2.52 Å. Those two sites are 2.80 Å apart, one above the other.", "transition": "(+2/0)", "above_the_valence_band_eV": {"HSE06": -0.41, "screened hybrid": -0.05, "r²SCAN+rVV10": -0.74}}]}, "formation_energy_eV_per_formula_unit": {"HSE06": -1.29, "r²SCAN+rVV10": -1.2, "rev-vdW-DF2": -0.89}}, "formation_energy_when_neutral_eV": {"from bcc Mo": {"HSE06": 3.22, "r²SCAN+rVV10": 3.5, "rev-vdW-DF2": 3.56}}, "energy_released_as_the_free_neutral_atom_joins_the_sheet_eV": {"HSE06": 2.05, "r²SCAN+rVV10": 2.49, "rev-vdW-DF2": 3.2}, "charge_with_the_Fermi_level_at_mid_gap": {"HSE06": "+1 or 0", "screened hybrid": "+1 or 0", "r²SCAN+rVV10": "0", "rev-vdW-DF2": "0"}, "charges_stable_within_the_gap": {"HSE06": [2, 1, 0], "screened hybrid": [2, 1, 0, -1]}, "charge_transition_levels": [{"transition": "(+2/+1)", "from_the_vacuum_eV": {"HSE06": -6.34, "screened hybrid": -6.39, "r²SCAN+rVV10": -6.39, "rev-vdW-DF2": -6.54, "r²SCAN+rVV10 with spin–orbit coupling": -6.39}, "above_the_valence_band_eV": {"HSE06": 0.09, "screened hybrid": 0.56, "r²SCAN+rVV10": -0.12, "rev-vdW-DF2": -0.38, "r²SCAN+rVV10 with spin–orbit coupling": -0.15}, "below_the_conduction_band_eV": {"HSE06": 2.18, "screened hybrid": 2.62, "r²SCAN+rVV10": 2.19, "rev-vdW-DF2": 1.85, "r²SCAN+rVV10 with spin–orbit coupling": 2.19}}, {"transition": "(+1/0)", "from_the_vacuum_eV": {"HSE06": -5.34, "screened hybrid": -5.38, "r²SCAN+rVV10": -5.46, "rev-vdW-DF2": -5.66, "r²SCAN+rVV10 with spin–orbit coupling": -5.45}, "above_the_valence_band_eV": {"HSE06": 1.09, "screened hybrid": 1.56, "r²SCAN+rVV10": 0.81, "rev-vdW-DF2": 0.5, "r²SCAN+rVV10 with spin–orbit coupling": 0.79}, "below_the_conduction_band_eV": {"HSE06": 1.18, "screened hybrid": 1.62, "r²SCAN+rVV10": 1.26, "rev-vdW-DF2": 0.96, "r²SCAN+rVV10 with spin–orbit coupling": 1.26}}, {"transition": "(0/-1)", "from_the_vacuum_eV": {"HSE06": -4.06, "screened hybrid": -4.14, "r²SCAN+rVV10": -4.2, "rev-vdW-DF2": -4.42, "r²SCAN+rVV10 with spin–orbit coupling": -4.2}, "above_the_valence_band_eV": {"HSE06": 2.37, "screened hybrid": 2.81, "r²SCAN+rVV10": 2.07, "rev-vdW-DF2": 1.74, "r²SCAN+rVV10 with spin–orbit coupling": 2.04}, "below_the_conduction_band_eV": {"HSE06": -0.1, "screened hybrid": 0.37, "r²SCAN+rVV10": 0.01, "rev-vdW-DF2": -0.28, "r²SCAN+rVV10 with spin–orbit coupling": 0.01}}], "agreement_of_the_methods": "HSE06, r²SCAN+rVV10 and rev-vdW-DF2 agree on the sign of the formation energy from the elements, and span 0.34 eV, or 10% of the largest. HSE06, screened hybrid, r²SCAN+rVV10 and rev-vdW-DF2 agree on its charge at mid-gap, though a level lies close to there. From the vacuum, the 4 functionals' (+2/+1) levels span 0.20 eV, or 9% of HSE06's gap. From the vacuum, the 4 functionals' (+1/0) levels span 0.32 eV, or 14% of HSE06's gap. From the vacuum, the 4 functionals' (0/-1) levels span 0.36 eV, or 16% of HSE06's gap.", "states": [{"charge": 2, "method": "HSE06", "net_spin_μB": 4, "structure": "One Mo lies in the sheet's middle plane, in line with a site of Se along the normal, with 2 Se at 2.61 Å and 6 In at 2.93 Å.", "largest_moments_μB": ["Mo 3.06", "Se 0.22", "Se 0.22", "In 0.07", "In 0.07", "In 0.07", "In 0.07"], "Bader_charges_e": ["Mo +0.43"], "one_electron_levels_in_the_gap_eV": {"HSE06": ["1.34: up, empty, 50% on In, 29% on Se, 21% on Mo", "2.04: up, empty, 57% on Se, 42% on In", "1.82 (×4): down, empty, 44% on Mo, 28% on In, 28% on Se", "1.87: down, empty, 56% on In, 25% on Se, 19% on Mo", "2.05: down, empty, 57% on Se, 42% on In"], "r²SCAN+rVV10 with spin–orbit coupling": ["0.89: empty", "1.21 (×2): empty", "1.27: empty", "1.33: empty", "1.46: empty", "1.77: empty", "1.81: empty"]}, "charge_correction_eV": 2.73, "nearest_atoms": ["Mo 0.00 0.00 0.00", "Se 0.00 0.00 2.61", "Se 0.00 0.00 -2.61", "In 2.17 1.26 -1.51", "In 2.17 1.26 1.51", "In 0.00 -2.51 1.51", "In -0.01 -2.51 -1.51", "In -2.18 1.26 1.51", "In -2.18 1.26 -1.51"], "next_states_found": [{"higher_by_eV": {"HSE06": 0.7}, "net_spin_μB": 2, "structure": "One Mo lies in the sheet's middle plane, in line with a site of Se along the normal, with 2 Se at 2.61 Å and 6 In at 2.91 (×4) and 2.95 (×2) Å."}]}, {"charge": 1, "method": "HSE06", "net_spin_μB": 3, "structure": "One Mo lies in the sheet's middle plane, with 2 Se at 2.71 Å and 6 In at 2.71 (×2) and 3.03 (×4) Å. Of the host's atoms, these have drawn apart: In–In from 2.80 to 3.28 Å.", "largest_moments_μB": ["Mo 2.53", "In 0.06", "In 0.06", "In 0.06", "In 0.06", "Se 0.06", "Se 0.06"], "Bader_charges_e": ["Mo +0.34"], "one_electron_levels_in_the_gap_eV": {"HSE06": ["1.88: up, empty, 48% on In, 28% on Se, 25% on Mo", "0.43: down, filled, 39% on Se, 38% on Mo, 23% on In", "2.19: down, empty, 43% on Mo, 37% on In, 19% on Se"], "r²SCAN+rVV10 with spin–orbit coupling": ["0.05: filled", "0.51: filled", "1.43: empty", "1.58: empty", "1.72: empty", "1.81: empty", "1.96: empty"]}, "charge_correction_eV": 0.69, "nearest_atoms": ["Mo 0.00 0.00 0.00", "In -1.87 1.08 1.64", "In -1.87 1.08 -1.64", "Se 0.43 -0.25 2.66", "Se 0.43 -0.25 -2.67", "In 0.37 -2.62 1.46", "In 0.37 -2.62 -1.46", "In 2.46 0.99 1.46", "In 2.46 0.99 -1.46"], "next_states_found": [{"higher_by_eV": {"HSE06": 0.1}, "net_spin_μB": 5, "structure": "One Mo lies in the sheet's middle plane, in line with a site of Se along the normal, with 2 Se at 2.59 Å and 6 In at 2.94 Å."}]}, {"charge": 0, "method": "HSE06", "net_spin_μB": 2, "structure": "One Mo lies in the sheet's middle plane, in line with a site of Se along the normal, with 6 In at 2.77 Å and 2 Se at 3.01 Å.", "largest_moments_μB": ["Mo 1.59", "In 0.05", "In 0.05", "In 0.05", "In 0.05", "In 0.05", "In 0.05"], "Bader_charges_e": ["Mo +0.07"], "one_electron_levels_in_the_gap_eV": {"HSE06": ["0.12 (×2): up, filled, 46% on Mo, 38% on Se, 16% on In", "0.46 (×2): up, filled, 43% on Mo, 29% on In, 28% on Se", "0.60 (×2): down, filled, 46% on Mo, 34% on Se, 20% on In"], "r²SCAN+rVV10 with spin–orbit coupling": ["0.21: filled", "0.33: filled", "0.50: filled", "0.56: filled", "0.62: filled", "0.74: filled", "1.87: empty", "1.91: empty"]}, "nearest_atoms": ["Mo 0.00 0.00 0.00", "In 1.97 1.14 -1.56", "In 0.00 -2.28 -1.57", "In 1.97 1.14 1.57", "In 0.00 -2.28 1.57", "In -1.98 1.15 -1.56", "In -1.98 1.14 1.57", "Se -0.01 0.01 -3.00", "Se -0.01 0.01 3.01"], "next_states_found": [{"higher_by_eV": {"HSE06": 0.26}, "net_spin_μB": 4, "structure": "One Mo lies in the sheet's middle plane, in a hollow, with 2 Se at 2.66 Å and 6 In at 2.72 (×2) and 3.09 (×4) Å."}]}, {"charge": -1, "method": "HSE06", "net_spin_μB": 1, "structure": "One Mo lies in the sheet's middle plane, in line with a site of Se along the normal, with 6 In at 2.72 Å and 2 Se at 3.04 Å.", "largest_moments_μB": ["Mo 0.75"], "Bader_charges_e": ["Mo -0.11"], "one_electron_levels_in_the_gap_eV": {"HSE06": ["0.04 (×2): up, filled, 66% on Se, 34% on In", "0.59: up, filled, 44% on Mo, 36% on Se, 20% on In", "0.71: up, filled, 47% on Mo, 34% on Se, 18% on In", "1.14: up, filled, 50% on Mo, 29% on In, 21% on Se", "1.35: up, filled, 52% on Mo, 30% on In, 18% on Se", "0.05 (×2): down, filled, 66% on Se, 34% on In", "0.80: down, filled, 43% on Mo, 35% on Se, 22% on In", "0.96: down, filled, 46% on Mo, 33% on Se, 20% on In", "1.55: down, filled, 51% on Mo, 31% on In, 18% on Se"], "r²SCAN+rVV10 with spin–orbit coupling": ["0.04 (×4): filled", "0.67: filled", "0.85 (×2): filled", "1.05: filled", "1.17: filled", "1.44: filled", "1.52: filled"]}, "charge_correction_eV": 0.68, "nearest_atoms": ["Mo 0.00 0.00 0.00", "In -2.00 1.00 -1.55", "In 2.01 0.98 -1.55", "In 2.00 1.00 1.55", "In -2.00 0.99 1.56", "In 0.02 -2.27 -1.50", "In -0.01 -2.28 1.50", "Se 0.01 -0.06 3.04", "Se 0.00 -0.06 -3.04"]}], "lowest_neutral_shapes_of_the_search": [{"method": "r²SCAN+rVV10, roughly, in the small cell", "above_the_lowest_eV": 0.0, "net_spin_μB": 2, "structure": "One Mo lies in the sheet's middle plane, in line with a site of Se along the normal, with 6 In at 2.76 Å and 2 Se at 3.01 Å."}, {"method": "r²SCAN+rVV10, roughly, in the small cell", "above_the_lowest_eV": 0.31, "net_spin_μB": 4, "structure": "One Mo lies in the sheet's middle plane, in a hollow, with 2 Se at 2.70 Å and 6 In at 2.71 (×2), 2.99 (×2) and 3.03 (×2) Å."}, {"method": "r²SCAN+rVV10, roughly, in the small cell", "above_the_lowest_eV": 0.37, "net_spin_μB": 0, "structure": "One Mo lies in the sheet's middle plane, in line with a site of Se along the normal, with 6 In at 2.73 (×2) and 2.75 (×4) Å and 2 Se at 3.02 Å."}, {"method": "r²SCAN+rVV10, roughly, in the small cell", "above_the_lowest_eV": 0.68, "net_spin_μB": 2, "structure": "One Mo lies in the sheet's middle plane, in a hollow, with 6 In at 2.75 (×2), 2.78 (×2) and 2.87 (×2) Å and 2 Se at 2.89 Å. Of the host's atoms, these have drawn apart: In–In from 2.78 to 3.25 Å and In–In from 2.78 to 3.32 Å."}], "run_times": ["r²SCAN+rVV10 single point in our DFT code (36 atoms): 12 s on 4 vCPUs (AMD EPYC).", "r²SCAN+rVV10 rough relaxations of the search, up to eight in turn, in our DFT code, 29 runs (37 atoms): 67 to 1,697 s each on 4 vCPUs (AMD EPYC 9755).", "relaxations with a learned potential, and not DFT (37 atoms): 8 s on one shared H100.", "r²SCAN+rVV10 single point in our DFT code, 7 runs (144 to 145 atoms): 79 to 420 s each on 16 vCPUs (AMD EPYC, AMD EPYC 9755).", "r²SCAN+rVV10 relaxation in our DFT code, 15 runs (145 atoms): 258 to 1,971 s each on 16 vCPUs (AMD EPYC 9755, Intel Xeon 6975P-C).", "HSE06 single point in our DFT code (144 atoms): 15 s on one H200.", "HSE06 relaxation in our DFT code, 17 runs (145 atoms): 21 to 50 s each on one H100.", "HSE06 search for a lower electronic state in our DFT code, 6 runs (145 atoms): 51 to 101 s each on one H100.", "r²SCAN+rVV10 search for a lower electronic state in our DFT code, 5 runs (145 atoms): 842 to 1,011 s each on 16 vCPUs (AMD EPYC 9755).", "screened hybrid single point in our DFT code (144 atoms): 53 s on one H200.", "screened hybrid single point with a search for a lower electronic state in our DFT code, 5 runs (145 atoms): 87 to 269 s each on one H100.", "rev-vdW-DF2 single point in our DFT code (144 atoms): 48 s on 16 vCPUs (AMD EPYC).", "rev-vdW-DF2 relaxation with a search for a lower electronic state in our DFT code, 5 runs (145 atoms): 377 to 1,440 s each on 16 vCPUs (AMD EPYC 9755).", "r²SCAN+rVV10 spin–orbit single point in our DFT code (144 atoms): 18 s on one H200.", "r²SCAN+rVV10 spin–orbit single point with a search for a lower electronic state in our DFT code, 5 runs (145 atoms): 30 to 77 s each on one H100.", "r²SCAN+rVV10 search for a lower electronic state in our DFT code, in which at least one calculation stopped for want of memory (145 atoms): 598 s on 16 vCPUs (AMD EPYC 9755).", "r²SCAN+rVV10 search for a lower electronic state in our DFT code (145 atoms): 29 s on one H100."]}